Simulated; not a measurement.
{"formula": "LiCuO2", "space_group": "C2/m", "property": "orbital make-up of the electronic states", "method": {"name": "r²SCAN, with Löwdin's projections of the states", "program": "our DFT code", "known_error": "In our tests on 61 crystals, our DFT code and VASP agreed within 0.05 eV on a centre and 1 point on a share nine times in ten, but another choice of orbitals often changes a share by 10 to 60% of itself, and typically moves a centre by 0.1 eV, or by 0.3 for an early metal's d and 0.7 for a metal's p."}, "notes": ["Our DFT code projects the states on free atoms' orbitals, made orthogonal by Löwdin's method, and our own script averages over energy, so counts and shares are approximate.", "A shell's centre is the mean energy of the middle 80% of its filled states, over all its element's atoms, and its marks are the means around their 10% and 90% points. Its count includes its share of the bonds, so a formally empty shell has one too.", "What a shell has below the lowest energy that is counted, as in the 2s bands of N, O and F, is left out, so its count can be short.", "Energies are from the valence-band top, and states are counted down to −12 eV. A shell may have gaps between its marks, so its centre is a mean and needn't be a level. Weight in a distant band can pull a mark far out, and the centre too.", "The shares of the highest filled and the lowest empty state are means over any states that are degenerate with them. Those within 0.3 eV can differ, since a flatter band nearby can outweigh that state.", "The rest of the states lies in shells that aren't named, such as most elements' outer s, or in no orbital, as between the atoms. Most metals' empty p shells aren't projected on, so their neighbours' counts and shares take in part of that weight.", "The remaining notes are on the crystal's structure and ground state.", "A real form can lie above another if it is made at high pressure or temperature. DFT can also misrank two forms, as r²SCAN puts rutile above anatase, and hcp Co above bcc.", "In our tests on oxides and fluorides of Cu or Ag that is beyond divalent, the gap in r²SCAN was typically 45 to 65% narrower than HSE06's, which may itself be too wide."], "values": {"filled_shells": {"Cu 3d": {"electrons_per_atom": 9.0, "centre_eV": -3.12, "lower_mark_eV": -5.5, "upper_mark_eV": -1.0}, "O 2p": {"electrons_per_atom": 5.1, "centre_eV": -2.89, "lower_mark_eV": -5.6, "upper_mark_eV": -0.6}}, "shares_within_0.3_eV_of_the_valence_band_top_percent": {"O 2p": 68, "Cu 3d": 30, "the rest": 2}, "shares_within_0.3_eV_of_the_conduction_band_bottom_percent": {"O 2p": 48, "Cu 3d": 44, "the rest": 8}, "shares_of_the_highest_filled_state_percent": {"O 2p": 74, "Cu 3d": 25, "the rest": 1}, "shares_of_the_lowest_empty_state_percent": {"Cu 3d": 48, "O 2p": 41, "the rest": 11}}, "structure": {"cell": {"a": 5.722, "b": 2.693, "c": 5.53, "beta": 119.25}, "sites": [["Li", "2a", 0, 0, 0], ["Cu", "2c", 0, 0, 0.5], ["O", "4i", 0.4238, 0, 0.2493]], "relaxed_in": "r²SCAN", "starting_structure": "a calculated one from the Materials Project"}, "ground_state": {"method": "r²SCAN", "program": "our DFT code", "energy_above_hull_meV_per_atom": 26, "magnetic_order": "none"}, "notes_on_the_results": {"notes": ["The remaining notes are on the crystal's structure and ground state.", "The crystal lies 26 meV per atom above another structure of this formula, one from OQMD in space group P2_1/c."]}, "run_times": {"this_property": ["Our DFT code, r²SCAN single point with density of states (4 atoms, 12×12×12 k-mesh, 23×23×23 k-mesh for the density of states): 19 s on 16 vCPUs (AMD EPYC)."]}}